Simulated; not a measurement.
{"formula": "CsK3Cu2P2", "space_group": "Pm", "property": "electric field gradients and quadrupole couplings", "method": {"name": "r²SCAN+rVV10", "program": "dft", "known_error": "In our tests on 74 crystals, 83 quadrupole couplings of various elements lay typically 10% from the measured ones, and within 25% four times in five, though small ones can be far off."}, "notes": ["The gradients are for atoms at rest. Vzz is the tensor's principal value of largest size. A coupling is the size of eQVzz/h, for the isotope's tabulated quadrupole moment Q (Stone, IAEA, INDC(NDS)-0833, 2021). A site's number counts its element's sites in the structure's order.", "The remaining notes are on the crystal's structure and ground state.", "The gap in r²SCAN+rVV10 is typically 20 to 30% too narrow, by our tests."], "caution": "Some of these results are doubtful; see the notes after them.", "values": {"sites": {"Cs": {"Vzz_1e21_V_per_m2": -8.94, "asymmetry": 0.33, "isotope": "133Cs", "quadrupole_coupling_size_MHz": 0.741, "highest_NQR_line_MHz": 0.157}, "K1": {"Vzz_1e21_V_per_m2": -0.72, "asymmetry": 0.85, "isotope": "39K", "quadrupole_coupling_size_MHz": 1.05, "highest_NQR_line_MHz": 0.586}, "K2": {"Vzz_1e21_V_per_m2": -2.02, "asymmetry": 0.3, "isotope": "39K", "quadrupole_coupling_size_MHz": 2.94, "highest_NQR_line_MHz": 1.49}, "K3": {"Vzz_1e21_V_per_m2": -0.41, "asymmetry": 0.59, "isotope": "39K", "quadrupole_coupling_size_MHz": 0.592, "highest_NQR_line_MHz": 0.313}, "Cu": {"Vzz_1e21_V_per_m2": -10.5, "asymmetry": 0.01, "Vzz_axis": "towards a neighbouring P", "isotope": "63Cu", "quadrupole_coupling_size_MHz": 55.9, "highest_NQR_line_MHz": 28.0}, "P1": {"Vzz_1e21_V_per_m2": -2.0, "asymmetry": 0.13}, "P2": {"Vzz_1e21_V_per_m2": -1.26, "asymmetry": 0.37}}}, "structure": {"cell": {"a": 5.947, "b": 5.767, "c": 6.677, "beta": 108.31}, "sites": [["Cs", "1a", 0, 0, 0], ["K", "1a", 0.3529, 0, 0.6811], ["K", "1b", 0.1069, 0.5, 0.353], ["K", "1b", 0.7627, 0.5, 0.6755], ["Cu", "2c", 0.5616, 0.2565, 0.1854], ["P", "1a", 0.7544, 0, 0.4275], ["P", "1b", 0.3589, 0.5, 0.9367]], "relaxed_in": "r²SCAN+rVV10", "starting_structure": "a calculated one from the Open Quantum Materials Database"}, "ground_state": {"method": "r²SCAN+rVV10", "program": "dft", "energy_above_hull_meV_per_atom": 17, "magnetic_order": "none"}, "notes_on_the_results": {"notes": ["Among the atoms of Cu, Vzz lies along 2 different directions.", "By Löwdin's projections, Cu's d orbitals hold 9.77 electrons, and dxy + dx²−y² − (dxz + dyz)/2 − dz² is +0.14, with z along the axis of Vzz. These counts move charge from anions to cations, so they compare only between sites with like neighbours, and to about 0.03 electron. A positive imbalance makes Vzz more positive, but uneven p orbitals, which aren't counted, often outweigh it.", "Where the asymmetry is near 1, Vzz's sign and axis say little."]}, "run_times": {"this_property": ["r²SCAN+rVV10 single point with electric field gradients (8 atoms, 200 k-points): 28 s on 4 vCPUs (AMD EPYC).", "r²SCAN+rVV10 single point (8 atoms, 200 k-points): 38 s on 4 vCPUs (AMD EPYC).", "Together these used 4.4 vCPU-minutes."]}}